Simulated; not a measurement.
{"formula": "La4Bi2N", "space_group": "I4/mmm", "property": "plasma frequency and Fermi velocity", "method": {"name": "r²SCAN+rVV10", "program": "The DFT code and BoltzTraP2 26.3.1", "known_error": "In our tests on 28 metals, its plasma frequencies missed the measured ones by 13% in the median and were mostly too high, most of all in the magnets Fe and FeSn, at 1.7 and 2.6 times the measured."}, "notes": ["BoltzTraP2 interpolated the bands from 244 irreducible k-points. The sums over the Fermi surface are at 300 K, without spin–orbit coupling. The plasma frequency is Drude's, unscreened. All electrons are taken to have one mean free path λ, which isn't calculated. Correlations that make electrons heavier are left out.", "These are the figures of the magnetic order that is given, and can change much with that order."], "caution": "The crystal's structure or ground state is in some doubt; see the notes after the results.", "values": {"plasma_frequency_eV": 2.7, "rms_fermi_velocity_1e5_m_per_s": 3.87, "resistivity_times_mean_free_path_1e-16_ohm_m2": 28.6, "lowest_plasma_frequency_eV": 2.12, "highest_plasma_frequency_eV": 2.94, "resistivity_times_mean_free_path_along_best_axis_1e-16_ohm_m2": 25.1, "resistivity_times_mean_free_path_along_worst_axis_1e-16_ohm_m2": 39.9, "spin_polarisation_of_current_percent": 28}, "structure": {"cell": {"a": 4.947, "c": 17.246}, "sites": [["La", "4c", 0, 0.5, 0], ["La", "4e", 0, 0, 0.1637], ["Bi", "4e", 0, 0, 0.3572], ["N", "2a", 0, 0, 0]], "relaxed_in": "r²SCAN+rVV10", "starting_structure": "a calculated one from the Alexandria database"}, "ground_state": {"method": "r²SCAN+rVV10", "program": "dft", "energy_above_hull_meV_per_atom": 71, "magnetic_order": "ferromagnetic", "kind_of_order_is_decided_in_this_method": false}, "notes_on_the_results": {"notes": ["The plasma frequency is 2.94 eV in the ab plane and 2.12 along c, with a root mean square of 2.70.", "The resistivity times λ is 25.1 × 10⁻¹⁶ Ω m² in the ab plane and 39.9 along c, with a harmonic mean of 28.6.", "The mean plasma frequency is 2.16 eV for the majority spin and 1.62 eV for the minority spin, which add in squares. In these sums the two spins have 0.23 and 0.33 states per eV and atom, with root-mean-square velocities of 4.82 and 3.04 × 10⁵ m/s. With one relaxation time, the current's spin polarisation is 28%, in favour of the majority spin.", "The remaining notes are on the crystal's structure and ground state.", "DFT often gives a metal weak moments that the real one lacks, so this one's may not be real."]}, "run_times": {"this_property": ["r²SCAN+rVV10 single point with band energies, 5 runs (7 atoms, 392 k-points, spin-polarised): from 11 s (bands at 46 k-points) to 32 s (bands at 320 k-points) on 16 vCPUs, summing to 1.8 min.", "BoltzTraP2, band interpolation and Boltzmann transport, 3 runs (7 atoms, 12 bands): from 4 s (46 irreducible k-points) to 5 s (244 irreducible k-points) on 4 vCPUs (AMD EPYC), summing to 13 s.", "Together these used 30 vCPU-minutes."]}}